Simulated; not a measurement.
{"material": "amorphous Zr₃₂Cu₃₁Ta₁₉P₁₈", "nominal_atomic_percent": {"Cu": 31.0, "P": 18.0, "Ta": 19.0, "Zr": 32.0}, "how_its_cells_were_made": "The learned potential PET-MAD-S 1.6 cooled 6 melts of about 100 atoms (starting temperature 2300 to 2800 K) at 26 to 31 K/ps, with its pressure corrected to DFT's, to 45% of their starting temperature, and then to 300 K in a few ps. VASP, in r²SCAN at one k-point, without spin, then relaxed each glass's atoms and volume at 0 K. So fast a quench leaves more disorder than a real glass has, and the composition may really crystallise or unmix.", "cell": "Number 2 of 6. One cell's values scatter about the glass's.", "atoms_in_the_cell": {"Cu": 31, "P": 18, "Ta": 19, "Zr": 32}, "structure": {"method": "A learned potential's quench, relaxed in r²SCAN by VASP.", "cubic_cell_side_angstrom": 11.861, "positions_angstrom": {"Cu": [[4.56, 7.94, 3.97], [1.42, 6.54, 6.43], [0.2, 3.1, 5.02], [6.87, 2.99, 9.21], [5.51, 4.61, 10.35], [10.16, 2.59, 3.61], [10.47, 11.44, 6.64], [3.47, 3.42, 10.59], [1.35, 3.04, 9.04], [6.72, 10.59, 4.04], [9.36, 0.95, 5.09], [3.16, 8.35, 6.06], [9.88, 9.69, 1.44], [5.89, 4.77, 1.06], [2.27, 4.36, 4.0], [9.66, 11.39, 11.47], [4.17, 5.73, 2.77], [2.71, 1.47, 0.22], [9.89, 9.6, 7.94], [2.35, 1.99, 3.97], [6.95, 3.47, 6.85], [3.13, 8.47, 10.61], [1.63, 0.49, 2.14], [9.82, 3.36, 5.89], [7.77, 3.03, 4.64], [11.65, 4.65, 7.14], [10.13, 11.81, 9.06], [7.27, 8.61, 2.81], [9.06, 3.95, 8.23], [6.31, 0.82, 5.4], [9.31, 4.81, 3.73]], "P": [[5.96, 2.92, 2.56], [6.03, 9.48, 7.88], [7.91, 6.03, 1.61], [2.25, 10.44, 6.16], [8.14, 0.98, 0.55], [5.99, 5.53, 6.56], [2.31, 8.31, 0.98], [1.41, 1.28, 7.43], [10.77, 3.23, 0.2], [10.0, 6.8, 10.43], [4.98, 9.91, 2.79], [11.82, 10.67, 2.95], [6.24, 6.73, 10.54], [1.97, 11.15, 10.5], [1.83, 7.38, 4.23], [1.92, 8.09, 8.51], [5.4, 11.56, 10.41], [9.27, 8.37, 6.08]], "Ta": [[3.8, 5.87, 5.42], [3.46, 0.8, 6.12], [3.63, 10.16, 8.59], [4.85, 10.36, 5.79], [0.44, 3.25, 2.28], [10.4, 9.28, 10.43], [2.27, 3.52, 6.51], [5.71, 9.07, 10.4], [11.07, 4.55, 9.8], [0.58, 10.26, 0.48], [7.81, 10.74, 9.51], [11.04, 2.11, 7.8], [9.31, 7.37, 3.6], [0.0, 8.14, 2.48], [4.51, 3.82, 8.04], [7.81, 10.64, 6.57], [8.44, 1.41, 7.41], [1.27, 4.22, 11.62], [1.65, 5.91, 1.97]], "Zr": [[5.33, 7.71, 1.29], [9.37, 10.25, 4.06], [5.82, 2.02, 11.68], [8.45, 3.39, 1.62], [3.74, 10.65, 0.46], [9.1, 2.09, 10.32], [3.63, 6.02, 11.6], [10.54, 0.74, 1.75], [8.13, 4.99, 10.89], [7.99, 7.74, 8.65], [6.83, 10.64, 0.93], [0.47, 0.39, 5.02], [8.77, 5.77, 6.22], [0.2, 1.22, 10.81], [7.66, 0.91, 3.07], [11.84, 9.0, 5.43], [11.65, 5.7, 4.41], [4.47, 0.63, 3.05], [8.24, 8.1, 0.07], [3.45, 3.45, 1.71], [3.25, 1.15, 9.35], [0.68, 7.21, 11.07], [5.84, 0.71, 8.01], [2.43, 9.86, 3.44], [0.64, 10.51, 8.37], [6.57, 5.46, 3.82], [10.61, 5.74, 1.18], [4.55, 7.2, 8.23], [2.05, 5.46, 8.88], [11.19, 7.23, 8.11], [4.87, 3.19, 5.05], [6.69, 7.99, 5.67]]}}, "density": {"method": "The volume that VASP's r²SCAN gave after the learned potential's quench.", "known_error": "Against 31 measured amorphous metals it was 3% high on average, and its root-mean-square error in a change was 9%.", "g_per_cm3": 8.84}, "resistivity": {"method": "Calculated by the Kubo–Greenwood formula, in r²SCAN without spin, by our plane-wave PAW DFT code, at 500 eV on a shifted 3×3×3 mesh. The formula's delta function is broadened to a half-width of 0.1 eV at 1/e of its height. The conductivity is averaged over the axes. The structure is VASP's relaxed one, with no thermal motion, so the temperature enters only by the Fermi function. Spin–orbit coupling, localisation beyond the cell, and a real sample's impurities, voids and surfaces are left out.", "known_error": "It narrowly missed our bar on 93 measured amorphous metals with under 40% of Mn, Fe and Co. It was about 10% low on average, and the root-mean-square error of the logarithm was 26% (32% among films), against 53% for one constant. By a split made afterwards, the 71 that are based on transition metals give 21% against 28%, with 83% of clearly different pairs in the right order, where our bar is 85%. All ten that measure over 300 µΩ cm came out at 0.4 to 0.7 of that. Only one of the 93 held nitrogen, and none was a boride or phosphide of an early transition metal.", "cautions": ["Some of these results are doubtful; see the notes after them."], "at_300_k_microohm_cm": 204.0, "at_other_broadenings_microohm_cm": {"0.05 eV": 231.0, "0.2 eV": 195.0, "0.4 eV": 189.0}, "notes_on_the_results": {"cautions": ["In this cell, the program found no broadening at which the conductivity is level at 300 K.", "The ten checked alloys that were calculated at over 200 µΩ cm came out at 0.5 to 1.4 of their measured values, and mostly too low."]}}, "density_of_states": {"method": "Our sums over the same levels, in r²SCAN without spin, by our plane-wave PAW DFT code, each broadened by exp(−x²/s²) with s = 0.15 eV, and counting both spins.", "known_error": "It wasn't checked against measurements. A measured Sommerfeld coefficient is larger than the bare one, by the electrons' coupling to vibrations and spins.", "at_the_fermi_level_per_ev_and_atom": 0.59}, "run_times": ["r²SCAN ground state and Kubo–Greenwood sums in our DFT code (100 atoms): 323 s on 16 vCPUs (AMD EPYC)."]}